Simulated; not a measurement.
{"formula": "In3PTe3", "space_group": "Pmn2_1", "property": "spin–orbit splittings at the band edges", "method": {"name": "r²SCAN with spin–orbit coupling", "program": "dft", "known_error": "In our tests on 11 semiconductors with no atom heavier than tellurium, r²SCAN's split-off energies were typically 5% under the measured ones (in Carrier and Wei, arXiv:cond-mat/0403409), while its gaps are usually too narrow, and its spin splittings have had only one test against measurement (Sakano et al., arXiv:1205.3005)."}, "notes": ["The bands, and so the gap, were made self-consistent with spin–orbit coupling, with no atom moved.", "Coordinates of k are in the reciprocal axes of the conventional cell.", "The remaining notes are on the crystal's structure and ground state.", "The ground state's two gaps alone don't show whether spin–orbit coupling has inverted the bands."], "caution": "Some of these results are doubtful; see the notes after them.", "structure": {"cell": {"a": 4.305, "b": 17.345, "c": 6.123}, "sites": [["In", "2a", 0, 0.0549, 0], ["In", "2a", 0, 0.57, 0.0327], ["In", "2a", 0, 0.8169, 0.0387], ["P", "2a", 0, 0.9414, 0.2652], ["Te", "2a", 0, 0.1941, 0.2392], ["Te", "2a", 0, 0.4234, 0.2325], ["Te", "2a", 0, 0.6925, 0.3129]], "relaxed_in": "r²SCAN+rVV10", "starting_structure": "a calculated one, made by putting other elements into a structure from the Materials Project or the Crystallography Open Database and relaxing it with the learned potential PET-OMat"}, "values": {"r²SCAN_gap_without_the_coupling_eV": 0.25, "r²SCAN_gap_with_the_coupling_eV": 0.23, "valence_top_at": "near k = (0, 0.08, 0)", "conduction_bottom_at": "near k = (0.01, 0, 0)", "valence_spin_splitting_meV": 19, "valence_spin_splitting_coefficient_α_eV_Å": 0.86, "conduction_spin_splitting_meV": 15, "conduction_spin_splitting_coefficient_α_eV_Å": 0.99}, "ground_state": {"method": "r²SCAN+rVV10", "program": "dft", "energy_above_hull_meV_per_atom": 16, "magnetic_order": "none"}, "notes_on_the_results": {"notes": ["r²SCAN's gap with the coupling, 0.23 eV, is well under HSE06's with spin–orbit coupling, 0.52, which can make the spin splittings many times too large.", "Without the coupling, neither edge is a threefold level that lies clear of the other bands, so no split-off energy is given.", "Spins at the valence edge: the band's two branches lie 19 meV apart. The edge lies 0.030 Å⁻¹ from Γ, where time reversal makes them meet, and 7.1 meV higher than the band there. Near Γ they part by 2αk, with a linear coefficient α of 0.86 eV Å along [1 0 0], 0.38 along [0 1 0], and next to nothing at right angles to both. The edge's offset is partly in a direction with less splitting, and parts the levels only as 0.013 Å⁻¹ would at the largest α. The spins circle round the point at right angles to k, in Rashba's pattern. Their component along any one axis makes up at most 85% of their squared length, with each direction of k weighted by its splitting squared. Rashba's pattern makes up 86% of the spins' squared length, with the same weights.", "Spins at the conduction edge: the band's two branches lie 15 meV apart. The edge lies 0.008 Å⁻¹ from Γ, where time reversal makes them meet, and 4.3 meV lower than the band there. Near Γ they part by 2αk, with a linear coefficient α of 0.99 eV Å along [1 0 0], 0.42 along [0 1 0], and next to nothing at right angles to both. The spins mix Rashba's pattern with Dresselhaus's. Their component along any one axis makes up at most 87% of their squared length, with each direction of k weighted by its splitting squared. Rashba's pattern makes up 17% of the spins' squared length, with the same weights.", "The remaining notes are on the crystal's structure and ground state.", "In r²SCAN+rVV10, a gap as narrow as this crystal's is often half the real one, or less."]}, "run_times": {"this_property": ["r²SCAN single point, 2 runs (14 atoms): 26 s (24 k-points) and 40 s (100 k-points) on 4 vCPUs (AMD EPYC).", "r²SCAN single point with band energies (14 atoms, 48 k-points, bands at 81 k-points): 26 s on 16 vCPUs (AMD EPYC).", "r²SCAN single point with band energies (14 atoms, 48 k-points, bands at 14 k-points): 37 s on 4 vCPUs (AMD EPYC).", "r²SCAN+SOC single point with band energies (14 atoms, 40 k-points, with a search for the band edges over many further k-points): 2.1 min on 16 vCPUs (AMD EPYC).", "Together these used 47 vCPU-minutes."]}}